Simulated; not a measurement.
{"material": "amorphous Ge₂Y₂O₇ on 4H-SiC", "family": "amorphous insulators on GaN and silicon carbide", "design": {"channel": "4H-SiC", "host": "Y", "guest": "Ge", "share": 0.5, "nitrogen": 0}, "what": "one periodic stack of amorphous Ge₂Y₂O₇ and 4H-SiC(0001), with two interfaces", "formula": "Y18C120Ge18H24O75Si120", "method": "Quenched from the melt with the learned potential PET-MAD, and partly relaxed in r²SCAN with the channel's inner planes held. The barriers use this stack's line-up, HSE06 edges for the channel, and dielectric-dependent PBE0 edges for the vibrating glass. The channel is two mirrored halves, whose backs are capped with hydrogen and face each other across a gap.", "check_against_measurements": {"summary": "Barriers for holes were compared with 18 photoemission values from three groups, mostly of simple oxides on GaN. A change of insulator within one group's values was 0.63 eV off, against 1.03 eV for predicting no change, but among the metal oxides alone it was hardly better than predicting no change. Barriers for electrons failed the same check (1.6 eV off, no better than no change), and oxynitrides, the interface's own dipole and the other properties are unchecked.", "properties": {"barrier for holes": {"bar": "missed, with an error in a change of 0.63 eV, where 0.5 was allowed and predicting no change gives 1.03", "least_change_taken_as_resolved": "0.65 eV"}}, "failed": {"barrier for electrons": "an error in a change of 1.63 eV, against a bar of 0.50 and 1.60 for predicting no change"}}, "known_limit": "Against 12 measured cases on GaN and SiC, ten of this method's conduction edges were within about 0.8 eV, as often high as low. MgO's was about 3 eV too low, and that of an oxide of Al and Ti 1.5 eV too high. So a change in the barrier for electrons between insulators was no better than predicting none.", "caveats": ["By our own rule, a cell is partly crystallised if its cations' strongest Bragg peak is over half a perfect crystal's. Glassy ones have 0.15 to 0.4 of it, and some lie between.", "The hybrid's gaps of these glasses can miss those of real films by about 2 eV either way. Silica's is 9.9 eV against a measured 8.9 (Afanas'ev and Stesmans, 2000), and MgO's barriers on GaN are 2.3 eV for holes and 0.1 for electrons, against a measured 1.2 and 2.8 (Supardan and colleagues, 2019)."], "quench_ps": 14.1, "partly_crystallised": false, "strongest_bragg_peak_of_the_cations": 0.282, "barriers_ev": {"electrons": 0.543, "holes": 2.355}, "r2scan_gap_at_one_k_point_ev": 2.621, "largest_force_left_ev_angstrom": 0.114, "structure_from_learned_potential": {"lattice_angstrom": [[9.228, 5.328, 0.0], [-9.228, 5.328, 0.0], [0.0, 0.0, 45.96]], "sites_fractional": [["Si", 0.9988, 0.499, 0.5951], ["Si", 0.1661, 0.8303, 0.5949], ["Si", 0.004, 0.9972, 0.5974], ["Si", 0.1651, 0.339, 0.5972], ["Si", 0.3368, 0.67, 0.5951], ["Si", 0.3329, 0.1647, 0.5968], ["Si", 0.4977, 0.4985, 0.5979], ["Si", 0.6678, 0.8352, 0.5953], ["Si", 0.4961, 0.9954, 0.5971], ["Si", 0.6675, 0.3352, 0.5981], ["Si", 0.8321, 0.6633, 0.5964], ["Si", 0.8348, 0.1664, 0.597], ["C", 0.1669, 0.6649, 0.5821], ["C", 0.3322, 0.9984, 0.5824], ["C", 0.167, 0.1704, 0.5839], ["C", 0.3332, 0.5006, 0.583], ["C", 0.5014, 0.8348, 0.5815], ["C", 0.5006, 0.3333, 0.5837], ["C", 0.6657, 0.6649, 0.5833], ["C", 0.8375, 0.0005, 0.583], ["C", 0.6646, 0.1659, 0.5843], ["C", 0.8324, 0.4984, 0.5825], ["C", 0.999, 0.8297, 0.5826], ["C", 0.9998, 0.3338, 0.5825], ["Si", 0.1666, 0.6664, 0.5411], ["Si", 0.3335, 1.0, 0.5415], ["Si", 0.1664, 0.1678, 0.5422], ["Si", 0.3333, 0.4998, 0.5417], ["Si", 0.5003, 0.8339, 0.5411], ["Si", 0.5002, 0.3334, 0.5422], ["Si", 0.6662, 0.666, 0.5419], ["Si", 0.8345, 0.0002, 0.5419], ["Si", 0.6658, 0.1665, 0.5424], ["Si", 0.8327, 0.4994, 0.5415], ["Si", 0.9995, 0.8327, 0.5415], ["Si", 0.0, 0.3331, 0.5414], ["C", 0.1667, 0.5, 0.5279], ["C", 0.3333, 0.8333, 0.5279], ["C", 0.1667, 1.0, 0.5279], ["C", 0.3333, 0.3333, 0.5279], ["C", 0.5, 0.6667, 0.5279], ["C", 0.5, 0.1667, 0.5279], ["C", 0.6667, 0.5, 0.5279], ["C", 0.8333, 0.8333, 0.5279], ["C", 0.6667, 1.0, 0.5279], ["C", 0.8333, 0.3333, 0.5279], ["C", 0.0, 0.6667, 0.5279], ["C", 0.0, 0.1667, 0.5279], ["Si", 0.1667, 0.5, 0.4867], ["Si", 0.3333, 0.8333, 0.4867], ["Si", 0.1667, 1.0, 0.4867], ["Si", 0.3333, 0.3333, 0.4867], ["Si", 0.5, 0.6667, 0.4867], ["Si", 0.5, 0.1667, 0.4867], ["Si", 0.6667, 0.5, 0.4867], ["Si", 0.8333, 0.8333, 0.4867], ["Si", 0.6667, 1.0, 0.4867], ["Si", 0.8333, 0.3333, 0.4867], ["Si", 0.0, 0.6667, 0.4867], ["Si", 0.0, 0.1667, 0.4867], ["C", 0.1667, 0.6667, 0.473], ["C", 0.3333, 0.0, 0.473], ["C", 0.1667, 0.1667, 0.473], ["C", 0.3333, 0.5, 0.473], ["C", 0.5, 0.8333, 0.473], ["C", 0.5, 0.3333, 0.473], ["C", 0.6667, 0.6667, 0.473], ["C", 0.8333, 0.0, 0.473], ["C", 0.6667, 0.1667, 0.473], ["C", 0.8333, 0.5, 0.473], ["C", 0.0, 0.8333, 0.473], ["C", 0.0, 0.3333, 0.473], ["Si", 0.1667, 0.6667, 0.4319], ["Si", 0.3333, 0.0, 0.4319], ["Si", 0.1667, 0.1667, 0.4319], ["Si", 0.3333, 0.5, 0.4319], ["Si", 0.5, 0.8333, 0.4319], ["Si", 0.5, 0.3333, 0.4319], ["Si", 0.6667, 0.6667, 0.4319], ["Si", 0.8333, 0.0, 0.4319], ["Si", 0.6667, 0.1667, 0.4319], ["Si", 0.8333, 0.5, 0.4319], ["Si", 0.0, 0.8333, 0.4319], ["Si", 0.0, 0.3333, 0.4319], ["C", 1.0, 0.5, 0.4183], ["C", 0.1667, 0.8333, 0.4183], ["C", 0.0, 0.0, 0.4183], ["C", 0.1667, 0.3333, 0.4183], ["C", 0.3333, 0.6667, 0.4183], ["C", 0.3333, 0.1667, 0.4183], ["C", 0.5, 0.5, 0.4183], ["C", 0.6667, 0.8333, 0.4183], ["C", 0.5, 1.0, 0.4183], ["C", 0.6667, 0.3333, 0.4183], ["C", 0.8333, 0.6667, 0.4183], ["C", 0.8333, 0.1667, 0.4183], ["Si", 1.0, 0.5, 0.3771], ["Si", 0.1667, 0.8333, 0.3771], ["Si", 0.0, 0.0, 0.3771], ["Si", 0.1667, 0.3333, 0.3771], ["Si", 0.3333, 0.6667, 0.3771], ["Si", 0.3333, 0.1667, 0.3771], ["Si", 0.5, 0.5, 0.3771], ["Si", 0.6667, 0.8333, 0.3771], ["Si", 0.5, 1.0, 0.3771], ["Si", 0.6667, 0.3333, 0.3771], ["Si", 0.8333, 0.6667, 0.3771], ["Si", 0.8333, 0.1667, 0.3771], ["C", 0.1667, 0.6667, 0.3634], ["C", 0.3333, 0.0, 0.3634], ["C", 0.1667, 0.1667, 0.3634], ["C", 0.3333, 0.5, 0.3634], ["C", 0.5, 0.8333, 0.3634], ["C", 0.5, 0.3333, 0.3634], ["C", 0.6667, 0.6667, 0.3634], ["C", 0.8333, 0.0, 0.3634], ["C", 0.6667, 0.1667, 0.3634], ["C", 0.8333, 0.5, 0.3634], ["C", 0.0, 0.8333, 0.3634], ["C", 0.0, 0.3333, 0.3634], ["H", 0.1667, 0.6667, 0.3401], ["H", 0.3333, 0.0, 0.3401], ["H", 0.1667, 0.1667, 0.3401], ["H", 0.3333, 0.5, 0.3401], ["H", 0.5, 0.8333, 0.3401], ["H", 0.5, 0.3333, 0.3401], ["H", 0.6667, 0.6667, 0.3401], ["H", 0.8333, 0.0, 0.3401], ["H", 0.6667, 0.1667, 0.3401], ["H", 0.8333, 0.5, 0.3401], ["H", 0.0, 0.8333, 0.3401], ["H", 0.0, 0.3333, 0.3401], ["Si", 0.999, 0.5001, 0.0006], ["Si", 0.171, 0.838, 0.9963], ["Si", 0.0031, 0.0077, 0.9984], ["Si", 0.1693, 0.3366, 0.001], ["Si", 0.3354, 0.6699, 0.0026], ["Si", 0.3358, 0.1734, 0.9995], ["Si", 0.5014, 0.5009, 0.0001], ["Si", 0.6668, 0.8355, 0.0003], ["Si", 0.5022, 0.0042, 0.0011], ["Si", 0.6686, 0.338, 0.0008], ["Si", 0.8395, 0.6738, 0.9978], ["Si", 0.8347, 0.1702, 0.0001], ["C", 0.1659, 0.6688, 0.0127], ["C", 0.3346, 0.0039, 0.0125], ["C", 0.1691, 0.1707, 0.0141], ["C", 0.3359, 0.5029, 0.0144], ["C", 0.502, 0.837, 0.0149], ["C", 0.5026, 0.3363, 0.014], ["C", 0.6697, 0.6692, 0.0123], ["C", 0.8334, 0.0028, 0.013], ["C", 0.6691, 0.1706, 0.0138], ["C", 0.8355, 0.5052, 0.0134], ["C", 0.0047, 0.839, 0.0118], ["C", 0.0012, 0.335, 0.0139], ["Si", 0.1659, 0.6673, 0.0545], ["Si", 0.3328, 0.0004, 0.0542], ["Si", 0.167, 0.1668, 0.0548], ["Si", 0.3339, 0.5001, 0.0552], ["Si", 0.5007, 0.8341, 0.0555], ["Si", 0.5003, 0.3336, 0.0549], ["Si", 0.6677, 0.6671, 0.0542], ["Si", 0.8335, 0.0006, 0.0545], ["Si", 0.667, 0.1671, 0.055], ["Si", 0.8338, 0.5014, 0.0546], ["Si", 0.0012, 0.8343, 0.0536], ["Si", 0.0001, 0.3333, 0.055], ["C", 0.1667, 0.5, 0.0684], ["C", 0.3333, 0.8333, 0.0684], ["C", 0.1667, 1.0, 0.0684], ["C", 0.3333, 0.3333, 0.0684], ["C", 0.5, 0.6667, 0.0684], ["C", 0.5, 0.1667, 0.0684], ["C", 0.6667, 0.5, 0.0684], ["C", 0.8333, 0.8333, 0.0684], ["C", 0.6667, 1.0, 0.0684], ["C", 0.8333, 0.3333, 0.0684], ["C", 0.0, 0.6667, 0.0684], ["C", 0.0, 0.1667, 0.0684], ["Si", 0.1667, 0.5, 0.1096], ["Si", 0.3333, 0.8333, 0.1096], ["Si", 0.1667, 1.0, 0.1096], ["Si", 0.3333, 0.3333, 0.1096], ["Si", 0.5, 0.6667, 0.1096], ["Si", 0.5, 0.1667, 0.1096], ["Si", 0.6667, 0.5, 0.1096], ["Si", 0.8333, 0.8333, 0.1096], ["Si", 0.6667, 1.0, 0.1096], ["Si", 0.8333, 0.3333, 0.1096], ["Si", 0.0, 0.6667, 0.1096], ["Si", 0.0, 0.1667, 0.1096], ["C", 0.1667, 0.6667, 0.1233], ["C", 0.3333, 0.0, 0.1233], ["C", 0.1667, 0.1667, 0.1233], ["C", 0.3333, 0.5, 0.1233], ["C", 0.5, 0.8333, 0.1233], ["C", 0.5, 0.3333, 0.1233], ["C", 0.6667, 0.6667, 0.1233], ["C", 0.8333, 0.0, 0.1233], ["C", 0.6667, 0.1667, 0.1233], ["C", 0.8333, 0.5, 0.1233], ["C", 0.0, 0.8333, 0.1233], ["C", 0.0, 0.3333, 0.1233], ["Si", 0.1667, 0.6667, 0.1644], ["Si", 0.3333, 0.0, 0.1644], ["Si", 0.1667, 0.1667, 0.1644], ["Si", 0.3333, 0.5, 0.1644], ["Si", 0.5, 0.8333, 0.1644], ["Si", 0.5, 0.3333, 0.1644], ["Si", 0.6667, 0.6667, 0.1644], ["Si", 0.8333, 0.0, 0.1644], ["Si", 0.6667, 0.1667, 0.1644], ["Si", 0.8333, 0.5, 0.1644], ["Si", 0.0, 0.8333, 0.1644], ["Si", 0.0, 0.3333, 0.1644], ["C", 1.0, 0.5, 0.1779], ["C", 0.1667, 0.8333, 0.1779], ["C", 0.0, 0.0, 0.1779], ["C", 0.1667, 0.3333, 0.1779], ["C", 0.3333, 0.6667, 0.1779], ["C", 0.3333, 0.1667, 0.1779], ["C", 0.5, 0.5, 0.1779], ["C", 0.6667, 0.8333, 0.1779], ["C", 0.5, 1.0, 0.1779], ["C", 0.6667, 0.3333, 0.1779], ["C", 0.8333, 0.6667, 0.1779], ["C", 0.8333, 0.1667, 0.1779], ["Si", 1.0, 0.5, 0.2191], ["Si", 0.1667, 0.8333, 0.2191], ["Si", 0.0, 0.0, 0.2191], ["Si", 0.1667, 0.3333, 0.2191], ["Si", 0.3333, 0.6667, 0.2191], ["Si", 0.3333, 0.1667, 0.2191], ["Si", 0.5, 0.5, 0.2191], ["Si", 0.6667, 0.8333, 0.2191], ["Si", 0.5, 1.0, 0.2191], ["Si", 0.6667, 0.3333, 0.2191], ["Si", 0.8333, 0.6667, 0.2191], ["Si", 0.8333, 0.1667, 0.2191], ["C", 0.1667, 0.6667, 0.2329], ["C", 0.3333, 0.0, 0.2329], ["C", 0.1667, 0.1667, 0.2329], ["C", 0.3333, 0.5, 0.2329], ["C", 0.5, 0.8333, 0.2329], ["C", 0.5, 0.3333, 0.2329], ["C", 0.6667, 0.6667, 0.2329], ["C", 0.8333, 0.0, 0.2329], ["C", 0.6667, 0.1667, 0.2329], ["C", 0.8333, 0.5, 0.2329], ["C", 0.0, 0.8333, 0.2329], ["C", 0.0, 0.3333, 0.2329], ["H", 0.1667, 0.6667, 0.2561], ["H", 0.3333, 0.0, 0.2561], ["H", 0.1667, 0.1667, 0.2561], ["H", 0.3333, 0.5, 0.2561], ["H", 0.5, 0.8333, 0.2561], ["H", 0.5, 0.3333, 0.2561], ["H", 0.6667, 0.6667, 0.2561], ["H", 0.8333, 0.0, 0.2561], ["H", 0.6667, 0.1667, 0.2561], ["H", 0.8333, 0.5, 0.2561], ["H", 0.0, 0.8333, 0.2561], ["H", 0.0, 0.3333, 0.2561], ["O", 0.1992, 0.5857, 0.8724], ["O", 0.0349, 0.9332, 0.8441], ["O", 0.9711, 0.6055, 0.9152], ["O", 0.2865, 0.9317, 0.6758], ["Y", 0.9723, 0.1402, 0.9275], ["O", 0.6788, 0.3392, 0.965], ["Ge", 0.3256, 0.8072, 0.6554], ["Y", 0.0331, 0.1166, 0.8225], ["O", 0.3392, 0.6776, 0.6308], ["O", 0.4633, 0.2743, 0.6944], ["O", 0.6217, 0.0567, 0.7993], ["Ge", 0.0886, 0.4554, 0.6567], ["O", 0.6758, 0.559, 0.6816], ["O", 0.0222, 0.9835, 0.6322], ["O", 0.1988, 0.8415, 0.8725], ["Y", 0.9515, 0.9398, 0.7063], ["Ge", 0.8446, 0.3119, 0.7015], ["O", 0.4363, 0.7963, 0.9153], ["O", 0.4477, 0.072, 0.9032], ["Y", 0.4291, 0.0581, 0.7109], ["O", 0.0534, 0.3809, 0.9114], ["Ge", 0.2381, 0.2, 0.7626], ["O", 0.1514, 0.5008, 0.7522], ["O", 0.4407, 0.501, 0.8625], ["O", 0.7044, 0.6581, 0.7851], ["O", 0.7741, 0.2855, 0.8469], ["Ge", 0.0737, 0.7945, 0.8402], ["O", 0.3559, 0.5095, 0.9191], ["O", 0.799, 0.0481, 0.8389], ["O", 0.9885, 0.8018, 0.6799], ["Ge", 0.8218, 0.3369, 0.9469], ["O", 0.3465, 0.684, 0.9667], ["O", 0.4623, 0.8239, 0.6816], ["O", 0.6502, 0.8338, 0.9642], ["Y", 0.3194, 0.6613, 0.7232], ["O", 0.598, 0.484, 0.7426], ["O", 0.7488, 0.9815, 0.9056], ["O", 0.6774, 0.3526, 0.6343], ["O", 0.194, 0.6159, 0.6768], ["Ge", 0.5373, 0.4491, 0.7074], ["O", 0.9918, 0.4963, 0.6312], ["O", 0.2214, 0.7849, 0.8206], ["O", 0.0022, 0.0288, 0.964], ["O", 0.1779, 0.0792, 0.7923], ["O", 0.9473, 0.2681, 0.7962], ["Ge", 0.5016, 0.842, 0.9501], ["Ge", 0.7758, 0.1784, 0.8176], ["O", 0.5344, 0.3922, 0.8194], ["Ge", 0.1245, 0.9344, 0.6581], ["O", 0.5036, 0.69, 0.7483], ["Ge", 0.0198, 0.326, 0.7591], ["Y", 0.8738, 0.9126, 0.8771], ["O", 0.8388, 0.1894, 0.9634], ["O", 0.6721, 0.1625, 0.6957], ["O", 0.4809, 0.8374, 0.8555], ["Y", 0.6242, 0.8514, 0.8129], ["Y", 0.9347, 0.4509, 0.8788], ["O", 0.1712, 0.8226, 0.6311], ["Ge", 0.8977, 0.7165, 0.9254], ["Ge", 0.4042, 0.4413, 0.8254], ["O", 0.9307, 0.6224, 0.8521], ["Y", 0.573, 0.689, 0.6654], ["O", 0.3382, 0.1922, 0.9641], ["Ge", 0.7739, 0.5071, 0.6571], ["Ge", 0.2928, 0.7623, 0.8562], ["O", 0.4856, 0.4945, 0.6334], ["Y", 0.6229, 0.0734, 0.8851], ["Y", 0.2603, 0.0241, 0.9259], ["O", 0.2982, 0.0996, 0.7429], ["O", 0.2196, 0.3283, 0.8307], ["O", 0.0133, 0.8983, 0.9139], ["O", 0.5068, 0.9962, 0.965], ["O", 0.9956, 0.3159, 0.6833], ["O", 0.236, 0.2286, 0.9176], ["O", 0.3264, 0.1549, 0.6319], ["O", 0.7495, 0.8905, 0.6879], ["O", 0.1845, 0.8394, 0.961], ["Y", 0.1993, 0.8895, 0.7717], ["O", 0.9855, 0.8467, 0.7477], ["O", 0.4827, 0.9724, 0.6329], ["Y", 0.5448, 0.6825, 0.8912], ["O", 0.3525, 0.3801, 0.7727], ["O", 0.7721, 0.2894, 0.9111], ["O", 0.8649, 0.2918, 0.7388], ["O", 0.4078, 0.4998, 0.6956], ["Y", 0.7321, 0.5826, 0.8293], ["Y", 0.2151, 0.3633, 0.8807], ["O", 0.4899, 0.4873, 0.9646], ["O", 0.7455, 0.6857, 0.9045], ["O", 0.8615, 0.4703, 0.6856], ["O", 0.9767, 0.7485, 0.8011], ["O", 0.6624, 0.8407, 0.6303], ["O", 0.8403, 0.1711, 0.6317], ["O", 0.8511, 0.9457, 0.7911], ["O", 0.1655, 0.3638, 0.6347], ["O", 0.3256, 0.858, 0.7397], ["O", 0.4601, 0.6017, 0.8042], ["Ge", 0.8806, 0.8101, 0.7788], ["O", 0.0269, 0.1487, 0.8766], ["Y", 0.6875, 0.0204, 0.6616], ["Y", 0.1854, 0.5991, 0.9286], ["Y", 0.3057, 0.2917, 0.6627], ["O", 0.8434, 0.6761, 0.9623], ["O", 0.699, 0.7511, 0.8478], ["O", 0.078, 0.1979, 0.7486], ["O", 0.8286, 0.6521, 0.6324], ["Ge", 0.5171, 0.5587, 0.7676], ["Ge", 0.3316, 0.3654, 0.9445], ["O", 0.177, 0.3475, 0.965], ["O", 0.9882, 0.4838, 0.964], ["O", 0.1508, 0.0869, 0.682]]}, "structure_after_r2scan": {"lattice_angstrom": [[9.228, 5.328, 0.0], [-9.228, 5.328, 0.0], [0.0, 0.0, 45.96]], "sites_fractional": [["Si", 0.9973, 0.4977, 0.595], ["Si", 0.1648, 0.8291, 0.5947], ["Si", 0.0025, 0.9954, 0.5973], ["Si", 0.1633, 0.3374, 0.5968], ["Si", 0.3351, 0.6684, 0.5948], ["Si", 0.332, 0.1634, 0.5967], ["Si", 0.4956, 0.4966, 0.5976], ["Si", 0.6662, 0.8337, 0.5952], ["Si", 0.4948, 0.9942, 0.5968], ["Si", 0.6662, 0.3342, 0.5979], ["Si", 0.8305, 0.6621, 0.5962], ["Si", 0.8333, 0.1649, 0.5969], ["C", 0.1655, 0.6638, 0.582], ["C", 0.3311, 0.9973, 0.5824], ["C", 0.1657, 0.1689, 0.5839], ["C", 0.3316, 0.4993, 0.5829], ["C", 0.5, 0.8335, 0.5814], ["C", 0.4994, 0.332, 0.5836], ["C", 0.6643, 0.6639, 0.5833], ["C", 0.8362, 0.9991, 0.583], ["C", 0.6635, 0.1649, 0.5844], ["C", 0.8315, 0.4975, 0.5825], ["C", 0.9977, 0.8285, 0.5825], ["C", 0.998, 0.3324, 0.5824], ["Si", 0.1664, 0.6661, 0.5411], ["Si", 0.3333, 0.9998, 0.5415], ["Si", 0.1662, 0.1676, 0.5421], ["Si", 0.3331, 0.4996, 0.5416], ["Si", 0.5, 0.8336, 0.5411], ["Si", 0.5001, 0.3331, 0.5421], ["Si", 0.666, 0.6658, 0.5419], ["Si", 0.8344, 1.0, 0.5419], ["Si", 0.6655, 0.1662, 0.5423], ["Si", 0.8326, 0.4993, 0.5415], ["Si", 0.9992, 0.8323, 0.5415], ["Si", 0.9998, 0.3329, 0.5414], ["C", 0.1667, 0.5, 0.5279], ["C", 0.3333, 0.8333, 0.5279], ["C", 0.1667, 1.0, 0.5279], ["C", 0.3333, 0.3333, 0.5279], ["C", 0.5, 0.6667, 0.5279], ["C", 0.5, 0.1667, 0.5279], ["C", 0.6667, 0.5, 0.5279], ["C", 0.8333, 0.8333, 0.5279], ["C", 0.6667, 1.0, 0.5279], ["C", 0.8333, 0.3333, 0.5279], ["C", 0.0, 0.6667, 0.5279], ["C", 0.0, 0.1667, 0.5279], ["Si", 0.1667, 0.5, 0.4867], ["Si", 0.3333, 0.8333, 0.4867], ["Si", 0.1667, 1.0, 0.4867], ["Si", 0.3333, 0.3333, 0.4867], ["Si", 0.5, 0.6667, 0.4867], ["Si", 0.5, 0.1667, 0.4867], ["Si", 0.6667, 0.5, 0.4867], ["Si", 0.8333, 0.8333, 0.4867], ["Si", 0.6667, 1.0, 0.4867], ["Si", 0.8333, 0.3333, 0.4867], ["Si", 0.0, 0.6667, 0.4867], ["Si", 0.0, 0.1667, 0.4867], ["C", 0.1667, 0.6667, 0.473], ["C", 0.3333, 0.0, 0.473], ["C", 0.1667, 0.1667, 0.473], ["C", 0.3333, 0.5, 0.473], ["C", 0.5, 0.8333, 0.473], ["C", 0.5, 0.3333, 0.473], ["C", 0.6667, 0.6667, 0.473], ["C", 0.8333, 0.0, 0.473], ["C", 0.6667, 0.1667, 0.473], ["C", 0.8333, 0.5, 0.473], ["C", 0.0, 0.8333, 0.473], ["C", 0.0, 0.3333, 0.473], ["Si", 0.1667, 0.6667, 0.4319], ["Si", 0.3333, 0.0, 0.4319], ["Si", 0.1667, 0.1667, 0.4319], ["Si", 0.3333, 0.5, 0.4319], ["Si", 0.5, 0.8333, 0.4319], ["Si", 0.5, 0.3333, 0.4319], ["Si", 0.6667, 0.6667, 0.4319], ["Si", 0.8333, 0.0, 0.4319], ["Si", 0.6667, 0.1667, 0.4319], ["Si", 0.8333, 0.5, 0.4319], ["Si", 0.0, 0.8333, 0.4319], ["Si", 0.0, 0.3333, 0.4319], ["C", 1.0, 0.5, 0.4183], ["C", 0.1667, 0.8333, 0.4183], ["C", 0.0, 0.0, 0.4183], ["C", 0.1667, 0.3333, 0.4183], ["C", 0.3333, 0.6667, 0.4183], ["C", 0.3333, 0.1667, 0.4183], ["C", 0.5, 0.5, 0.4183], ["C", 0.6667, 0.8333, 0.4183], ["C", 0.5, 1.0, 0.4183], ["C", 0.6667, 0.3333, 0.4183], ["C", 0.8333, 0.6667, 0.4183], ["C", 0.8333, 0.1667, 0.4183], ["Si", 1.0, 0.5, 0.3771], ["Si", 0.1667, 0.8333, 0.3771], ["Si", 0.0, 0.0, 0.3771], ["Si", 0.1667, 0.3333, 0.3771], ["Si", 0.3333, 0.6667, 0.3771], ["Si", 0.3333, 0.1667, 0.3771], ["Si", 0.5, 0.5, 0.3771], ["Si", 0.6667, 0.8333, 0.3771], ["Si", 0.5, 1.0, 0.3771], ["Si", 0.6667, 0.3333, 0.3771], ["Si", 0.8333, 0.6667, 0.3771], ["Si", 0.8333, 0.1667, 0.3771], ["C", 0.1667, 0.6667, 0.3634], ["C", 0.3333, 0.0, 0.3634], ["C", 0.1667, 0.1667, 0.3634], ["C", 0.3333, 0.5, 0.3634], ["C", 0.5, 0.8333, 0.3634], ["C", 0.5, 0.3333, 0.3634], ["C", 0.6667, 0.6667, 0.3634], ["C", 0.8333, 0.0, 0.3634], ["C", 0.6667, 0.1667, 0.3634], ["C", 0.8333, 0.5, 0.3634], ["C", 0.0, 0.8333, 0.3634], ["C", 0.0, 0.3333, 0.3634], ["H", 0.1667, 0.6667, 0.3401], ["H", 0.3333, 0.0, 0.3401], ["H", 0.1667, 0.1667, 0.3401], ["H", 0.3333, 0.5, 0.3401], ["H", 0.5, 0.8333, 0.3401], ["H", 0.5, 0.3333, 0.3401], ["H", 0.6667, 0.6667, 0.3401], ["H", 0.8333, 0.0, 0.3401], ["H", 0.6667, 0.1667, 0.3401], ["H", 0.8333, 0.5, 0.3401], ["H", 0.0, 0.8333, 0.3401], ["H", 0.0, 0.3333, 0.3401], ["Si", 0.998, 0.4978, 0.0005], ["Si", 0.1693, 0.8355, 0.9967], ["Si", 0.0021, 0.0051, 0.9986], ["Si", 0.168, 0.3345, 0.0011], ["Si", 0.334, 0.6671, 0.0026], ["Si", 0.3348, 0.1711, 0.9998], ["Si", 0.5003, 0.4986, 0.0], ["Si", 0.666, 0.8333, 0.0003], ["Si", 0.501, 0.0018, 0.001], ["Si", 0.6676, 0.3357, 0.0008], ["Si", 0.838, 0.6709, 0.998], ["Si", 0.8338, 0.1677, 0.0003], ["C", 0.165, 0.6665, 0.0127], ["C", 0.3339, 0.0021, 0.0126], ["C", 0.1681, 0.1688, 0.0141], ["C", 0.3349, 0.5009, 0.0144], ["C", 0.5008, 0.8349, 0.0148], ["C", 0.502, 0.3345, 0.014], ["C", 0.6687, 0.6672, 0.0123], ["C", 0.8327, 0.0007, 0.013], ["C", 0.6679, 0.1682, 0.0137], ["C", 0.8347, 0.5031, 0.0134], ["C", 0.0032, 0.8367, 0.0119], ["C", 0.0003, 0.333, 0.0139], ["Si", 0.1655, 0.6667, 0.0545], ["Si", 0.3327, 0.0002, 0.0542], ["Si", 0.1668, 0.1666, 0.0547], ["Si", 0.3336, 0.4997, 0.0552], ["Si", 0.5004, 0.8338, 0.0553], ["Si", 0.5003, 0.3333, 0.0549], ["Si", 0.6673, 0.6666, 0.0542], ["Si", 0.8332, 0.0001, 0.0545], ["Si", 0.6667, 0.1667, 0.0549], ["Si", 0.8337, 0.5011, 0.0546], ["Si", 0.001, 0.834, 0.0537], ["Si", 0.0, 0.3329, 0.055], ["C", 0.1667, 0.5, 0.0684], ["C", 0.3333, 0.8333, 0.0684], ["C", 0.1667, 1.0, 0.0684], ["C", 0.3333, 0.3333, 0.0684], ["C", 0.5, 0.6667, 0.0684], ["C", 0.5, 0.1667, 0.0684], ["C", 0.6667, 0.5, 0.0684], ["C", 0.8333, 0.8333, 0.0684], ["C", 0.6667, 1.0, 0.0684], ["C", 0.8333, 0.3333, 0.0684], ["C", 0.0, 0.6667, 0.0684], ["C", 0.0, 0.1667, 0.0684], ["Si", 0.1667, 0.5, 0.1096], ["Si", 0.3333, 0.8333, 0.1096], ["Si", 0.1667, 1.0, 0.1096], ["Si", 0.3333, 0.3333, 0.1096], ["Si", 0.5, 0.6667, 0.1096], ["Si", 0.5, 0.1667, 0.1096], ["Si", 0.6667, 0.5, 0.1096], ["Si", 0.8333, 0.8333, 0.1096], ["Si", 0.6667, 1.0, 0.1096], ["Si", 0.8333, 0.3333, 0.1096], ["Si", 0.0, 0.6667, 0.1096], ["Si", 0.0, 0.1667, 0.1096], ["C", 0.1667, 0.6667, 0.1233], ["C", 0.3333, 0.0, 0.1233], ["C", 0.1667, 0.1667, 0.1233], ["C", 0.3333, 0.5, 0.1233], ["C", 0.5, 0.8333, 0.1233], ["C", 0.5, 0.3333, 0.1233], ["C", 0.6667, 0.6667, 0.1233], ["C", 0.8333, 0.0, 0.1233], ["C", 0.6667, 0.1667, 0.1233], ["C", 0.8333, 0.5, 0.1233], ["C", 0.0, 0.8333, 0.1233], ["C", 0.0, 0.3333, 0.1233], ["Si", 0.1667, 0.6667, 0.1644], ["Si", 0.3333, 0.0, 0.1644], ["Si", 0.1667, 0.1667, 0.1644], ["Si", 0.3333, 0.5, 0.1644], ["Si", 0.5, 0.8333, 0.1644], ["Si", 0.5, 0.3333, 0.1644], ["Si", 0.6667, 0.6667, 0.1644], ["Si", 0.8333, 0.0, 0.1644], ["Si", 0.6667, 0.1667, 0.1644], ["Si", 0.8333, 0.5, 0.1644], ["Si", 0.0, 0.8333, 0.1644], ["Si", 0.0, 0.3333, 0.1644], ["C", 1.0, 0.5, 0.1779], ["C", 0.1667, 0.8333, 0.1779], ["C", 0.0, 0.0, 0.1779], ["C", 0.1667, 0.3333, 0.1779], ["C", 0.3333, 0.6667, 0.1779], ["C", 0.3333, 0.1667, 0.1779], ["C", 0.5, 0.5, 0.1779], ["C", 0.6667, 0.8333, 0.1779], ["C", 0.5, 1.0, 0.1779], ["C", 0.6667, 0.3333, 0.1779], ["C", 0.8333, 0.6667, 0.1779], ["C", 0.8333, 0.1667, 0.1779], ["Si", 1.0, 0.5, 0.2191], ["Si", 0.1667, 0.8333, 0.2191], ["Si", 0.0, 0.0, 0.2191], ["Si", 0.1667, 0.3333, 0.2191], ["Si", 0.3333, 0.6667, 0.2191], ["Si", 0.3333, 0.1667, 0.2191], ["Si", 0.5, 0.5, 0.2191], ["Si", 0.6667, 0.8333, 0.2191], ["Si", 0.5, 1.0, 0.2191], ["Si", 0.6667, 0.3333, 0.2191], ["Si", 0.8333, 0.6667, 0.2191], ["Si", 0.8333, 0.1667, 0.2191], ["C", 0.1667, 0.6667, 0.2329], ["C", 0.3333, 0.0, 0.2329], ["C", 0.1667, 0.1667, 0.2329], ["C", 0.3333, 0.5, 0.2329], ["C", 0.5, 0.8333, 0.2329], ["C", 0.5, 0.3333, 0.2329], ["C", 0.6667, 0.6667, 0.2329], ["C", 0.8333, 0.0, 0.2329], ["C", 0.6667, 0.1667, 0.2329], ["C", 0.8333, 0.5, 0.2329], ["C", 0.0, 0.8333, 0.2329], ["C", 0.0, 0.3333, 0.2329], ["H", 0.1667, 0.6667, 0.2561], ["H", 0.3333, 0.0, 0.2561], ["H", 0.1667, 0.1667, 0.2561], ["H", 0.3333, 0.5, 0.2561], ["H", 0.5, 0.8333, 0.2561], ["H", 0.5, 0.3333, 0.2561], ["H", 0.6667, 0.6667, 0.2561], ["H", 0.8333, 0.0, 0.2561], ["H", 0.6667, 0.1667, 0.2561], ["H", 0.8333, 0.5, 0.2561], ["H", 0.0, 0.8333, 0.2561], ["H", 0.0, 0.3333, 0.2561], ["O", 0.196, 0.5779, 0.8732], ["O", 0.0303, 0.9221, 0.844], ["O", 0.9683, 0.5974, 0.9155], ["O", 0.2812, 0.9259, 0.6757], ["Y", 0.9702, 0.1323, 0.9278], ["O", 0.6778, 0.3359, 0.9649], ["Ge", 0.3243, 0.806, 0.6547], ["Y", 0.029, 0.1084, 0.8234], ["O", 0.3378, 0.676, 0.6306], ["O", 0.4585, 0.27, 0.6939], ["O", 0.6184, 0.0482, 0.8001], ["Ge", 0.0838, 0.4501, 0.6564], ["O", 0.6697, 0.5556, 0.6812], ["O", 0.0206, 0.9808, 0.6322], ["O", 0.193, 0.8313, 0.8725], ["Y", 0.9432, 0.9285, 0.7058], ["Ge", 0.84, 0.3097, 0.7017], ["O", 0.4372, 0.7902, 0.9153], ["O", 0.4419, 0.0615, 0.9033], ["Y", 0.4243, 0.0554, 0.7105], ["O", 0.0495, 0.3708, 0.9112], ["Ge", 0.235, 0.1972, 0.7633], ["O", 0.151, 0.5005, 0.753], ["O", 0.4356, 0.496, 0.8621], ["O", 0.702, 0.6463, 0.7847], ["O", 0.7696, 0.279, 0.8472], ["Ge", 0.0688, 0.783, 0.8398], ["O", 0.353, 0.5, 0.919], ["O", 0.7959, 0.0428, 0.8396], ["O", 0.983, 0.7936, 0.6793], ["Ge", 0.8202, 0.3319, 0.9472], ["O", 0.3449, 0.68, 0.9666], ["O", 0.459, 0.8211, 0.6812], ["O", 0.6495, 0.8317, 0.9642], ["Y", 0.3151, 0.659, 0.7228], ["O", 0.5892, 0.4772, 0.7421], ["O", 0.7475, 0.9741, 0.9054], ["O", 0.6751, 0.3509, 0.6342], ["O", 0.1913, 0.6089, 0.6766], ["Ge", 0.5306, 0.4448, 0.7068], ["O", 0.9893, 0.4945, 0.6312], ["O", 0.2168, 0.7719, 0.821], ["O", 0.0018, 0.0238, 0.9641], ["O", 0.1737, 0.0742, 0.7926], ["O", 0.9418, 0.2631, 0.7966], ["Ge", 0.4997, 0.8376, 0.9503], ["Ge", 0.7721, 0.172, 0.8182], ["O", 0.5267, 0.382, 0.8202], ["Ge", 0.1196, 0.9281, 0.6579], ["O", 0.4976, 0.6842, 0.7482], ["Ge", 0.0178, 0.3262, 0.7599], ["Y", 0.8721, 0.9028, 0.8776], ["O", 0.8371, 0.1845, 0.9634], ["O", 0.6685, 0.1581, 0.6962], ["O", 0.4772, 0.8293, 0.856], ["Y", 0.6221, 0.8455, 0.8141], ["Y", 0.9318, 0.4434, 0.8791], ["O", 0.1684, 0.8194, 0.6309], ["Ge", 0.8946, 0.7078, 0.9258], ["Ge", 0.3977, 0.4342, 0.825], ["O", 0.9248, 0.6116, 0.8517], ["Y", 0.5644, 0.6836, 0.6644], ["O", 0.3367, 0.1888, 0.9642], ["Ge", 0.7705, 0.5057, 0.6568], ["Ge", 0.289, 0.7537, 0.8565], ["O", 0.481, 0.4905, 0.633], ["Y", 0.6189, 0.0658, 0.8856], ["Y", 0.256, 0.0157, 0.9267], ["O", 0.2949, 0.0979, 0.7432], ["O", 0.213, 0.3234, 0.8307], ["O", 0.01, 0.8893, 0.9142], ["O", 0.5043, 0.9917, 0.9648], ["O", 0.9883, 0.3111, 0.683], ["O", 0.2321, 0.2202, 0.9178], ["O", 0.3256, 0.1533, 0.6317], ["O", 0.7434, 0.8836, 0.6875], ["O", 0.1815, 0.8363, 0.9614], ["Y", 0.1953, 0.8863, 0.7714], ["O", 0.9803, 0.841, 0.7478], ["O", 0.4803, 0.9706, 0.6328], ["Y", 0.5425, 0.6736, 0.8917], ["O", 0.3508, 0.3761, 0.7742], ["O", 0.7693, 0.2834, 0.9114], ["O", 0.8649, 0.2943, 0.739], ["O", 0.4005, 0.4945, 0.6954], ["Y", 0.7244, 0.5716, 0.8297], ["Y", 0.2124, 0.3547, 0.8809], ["O", 0.4875, 0.4828, 0.9646], ["O", 0.743, 0.6746, 0.9045], ["O", 0.8551, 0.4669, 0.6859], ["O", 0.9765, 0.7416, 0.8007], ["O", 0.66, 0.8389, 0.6303], ["O", 0.8381, 0.1679, 0.6317], ["O", 0.8465, 0.935, 0.7922], ["O", 0.1617, 0.36, 0.6345], ["O", 0.3196, 0.8553, 0.7391], ["O", 0.4609, 0.5982, 0.8044], ["Ge", 0.8766, 0.801, 0.7791], ["O", 0.0266, 0.1389, 0.8761], ["Y", 0.6857, 0.0178, 0.6614], ["Y", 0.1842, 0.5885, 0.9289], ["Y", 0.2998, 0.2856, 0.6622], ["O", 0.8407, 0.6702, 0.9625], ["O", 0.6963, 0.7436, 0.8484], ["O", 0.0772, 0.1994, 0.7496], ["O", 0.8252, 0.65, 0.6322], ["Ge", 0.5139, 0.5549, 0.7675], ["Ge", 0.3292, 0.357, 0.945], ["O", 0.1755, 0.3439, 0.965], ["O", 0.9866, 0.4783, 0.9639], ["O", 0.1461, 0.0795, 0.6821]]}, "definitions": "The barrier for holes is the channel's valence edge less the insulator's, and that for electrons is the insulator's conduction edge less the channel's. By our own rule, the glass's valence edge passes over one filled level for every 20 anions, which in oxides usually puts it 0.2 to 0.7 eV under the highest, and with nitrogen can put it further. Its conduction edge passes over up to as many empty levels that are spread over fewer than ten atoms.", "run_times": ["r²SCAN and HSE06 on the channel's crystal (8 atoms): 8 s on 16 vCPUs (Intel Xeon).", "melt, quench and vibrations of the glass with PET-MAD, 6 runs (110 atoms): 1,279 to 2,156 s each on 4 vCPUs (AMD EPYC, Intel Xeon).", "r²SCAN relaxation of the glass in the DFT code, 6 runs (110 atoms): 194 to 451 s each on 16 vCPUs (AMD EPYC, Intel Xeon).", "levels of the glass in the DFT code, once with HSE06 and twice with dielectric-dependent PBE0, 6 runs (110 atoms): 304 to 824 s each on 16 vCPUs (AMD EPYC, Intel Xeon).", "melt and quench of the insulator on the channel with PET-MAD, 10 runs (279 atoms): 930 to 4,121 s each on 16 vCPUs (AMD EPYC).", "r²SCAN relaxation of the stack in the DFT code, 10 runs (375 atoms): 166 to 498 s each on 16 vCPUs (AMD EPYC, Intel Xeon)."]}